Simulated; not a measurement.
{"formula": "LaV3O9", "space_group": "P2_1/m", "property": "spin–orbit splittings at the band edges", "method": {"name": "r²SCAN with spin–orbit coupling", "program": "dft", "known_error": "In our tests on 11 semiconductors with no atom heavier than tellurium, r²SCAN's split-off energies were typically 5% under the measured ones (in Carrier and Wei, arXiv:cond-mat/0403409), while its gaps are usually too narrow, and its spin splittings have had only one test against measurement (Sakano et al., arXiv:1205.3005)."}, "notes": ["The bands, and so the gap, were made self-consistent with spin–orbit coupling, with no atom moved.", "The crystal has an inversion, which with time reversal keeps every level twofold, so no band's spins are split.", "Coordinates of k are in the reciprocal axes of the conventional cell.", "The remaining notes are on the crystal's structure and ground state.", "In our tests on thirteen oxides of pentavalent V, the gap in r²SCAN was from 13% narrower than the measured one to 30% wider, and more often wider."], "structure": {"cell": {"a": 4.973, "b": 9.49, "c": 7.44, "beta": 100.25}, "sites": [["La", "2e", 0.0787, 0.25, 0.0011], ["V", "2e", 0.7359, 0.25, 0.3488], ["V", "4f", 0.4439, 0.5725, 0.3011], ["O", "2e", 0.0656, 0.25, 0.3534], ["O", "2e", 0.6143, 0.25, 0.125], ["O", "2e", 0.7168, 0.25, 0.723], ["O", "4f", 0.2225, 0.009, 0.1443], ["O", "4f", 0.2821, 0.1097, 0.7816], ["O", "4f", 0.3881, 0.5925, 0.5598]], "relaxed_in": "r²SCAN", "starting_structure": "a calculated one from the Materials Project"}, "values": {"r²SCAN_gap_without_the_coupling_eV": 2.93, "r²SCAN_gap_with_the_coupling_eV": 2.93, "valence_top_at": "near k = (0.15, 0, −0.43)", "conduction_bottom_at": "zone-boundary point k = (0.5, 0, 0)", "valence_spin_splitting_meV": 0, "valence_spin_splitting_coefficient_α_eV_Å": 0, "conduction_spin_splitting_meV": 0, "conduction_spin_splitting_coefficient_α_eV_Å": 0}, "ground_state": {"method": "r²SCAN", "program": "dft", "energy_above_hull_meV_per_atom": 14, "magnetic_order": "none"}, "notes_on_the_results": {"notes": ["Without the coupling, neither edge is a threefold level that lies clear of the other bands, so no split-off energy is given."]}, "run_times": {"this_property": ["r²SCAN+SOC single point with band energies (26 atoms, 24 k-points, with a search for the band edges): 17 min on 16 vCPUs (AMD EPYC)."]}}